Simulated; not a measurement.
{"formula": "RbGdO2", "space_group": "R-3m", "property": "lattice thermal conductivity", "of": {"temperature_K": 600}, "method": {"name": "the phonons' Boltzmann equation with three-phonon, four-phonon and isotope scattering but none by spins, and wave-like tunnelling between branches, on forces from r²SCAN", "program": "The DFT code, phono3py 4.13 and FourPhonon 1.3, with our own scripts for the force constants", "known_error": "In our test of r²SCAN near 300 K on 7 crystals with such strongly damped phonons, it was typically a factor of 1.4 from the measured value, and mostly too low. None of those was a metal or a magnet, or held hydrogen."}, "notes": ["The conductivity is a mean over directions, for the perfect lattice as it is at 0 K, whether or not that survives to this temperature.", "The force constants were fitted to the forces in 78 randomly displaced supercells, with Born charges found by perturbation theory with PBEsol, on the crystal as relaxed in that.", "The strongest bonds set the cubic forces' share, which says little of a loosely held atom.", "The carriers' medians are weighted by the heat that each mode carries, and that of the free path needn't be the product of the other two. These medians follow whichever modes still carry the heat, so more scattering can raise them.", "The carriers' speed along a direction is only its part that way, and the figures that name no direction are of the mean.", "Branches are counted from the lowest at each wavevector.", "The phonons' mesh has 3,969 wavevectors, and a listed mode's share of the heat is that of all its equivalent wavevectors together. The modes nearest Γ also stand for the longer waves that the mesh misses, so their shares, and those of the lowest frequencies, depend on the mesh. The four-phonon rates are sampled at random, so the lifetime and share of a mode that is scattered mostly that way can be far off.", "Tunnelling between branches is in the conductivity, and is left out of the shares of the heat and of the medians.", "The heat capacity and the diffusivity too are the vibrations' alone.", "Wavevectors q are in the reciprocal axes of the conventional cell.", "The remaining notes are on the crystal's structure and ground state.", "The gap in r²SCAN is typically 20 to 30% too narrow, by our tests.", "r²SCAN can choose the wrong magnetic order, or give one to a crystal that really has none."], "caution": "Some of these results are doubtful; see the notes after them.", "structure": {"cell": {"a": 3.542, "c": 19.568}, "sites": [["Rb", "3a", 0, 0, 0], ["Gd", "3b", 0, 0, 0.5], ["O", "6c", 0, 0, 0.2261]], "relaxed_in": "r²SCAN", "starting_structure": "a measured one from the Crystallography Open Database"}, "values": {"conductivity_W_per_m_K": 3.1, "conductivity_by_axis_W_per_m_K": {"a": 3.8, "b": 3.8, "c": 1.8}, "isotopically_pure_conductivity_W_per_m_K": 3.1, "conductivity_in_100_nm_grains_W_per_m_K": 2.7, "conductivity_by_axis_within_one_100_nm_grain_W_per_m_K": {"a": 3.3, "b": 3.3, "c": 1.5}, "frequency_below_which_heat_is_carried_in_100_nm_grains_cm-1": {"50%": 88, "90%": 182}, "percent_of_heat_by_the_lowest_three_branches_in_100_nm_grains": 52, "lattice_thermal_diffusivity_mm2_per_s": 1.4, "isochoric_heat_capacity_MJ_per_m3_K": 2.27, "heat_carriers": {"median_free_path_nm": 7.4, "median_speed_km_per_s": 2.5, "median_lifetime_ps": 3.3, "percent_of_heat_capacity_that_carries_half_the_heat": 3.1}, "heat_carriers_along_the_best_direction": {"median_speed_km_per_s": 2.0, "median_lifetime_ps": 3.1, "percent_of_heat_capacity_that_carries_half_the_heat": 2.4}, "heat_carriers_along_the_worst_direction": {"median_speed_km_per_s": 1.7, "median_lifetime_ps": 5.4, "percent_of_heat_capacity_that_carries_half_the_heat": 0.6}, "frequency_below_which_heat_is_carried_cm-1": {"50%": 80, "90%": 169}, "percent_of_heat_by_frequency_cm-1": {"0 to 50": 29, "50 to 100": 35, "100 to 150": 22, "150 to 200": 5, "200 to 250": 0, "250 to 300": 3, "over 300": 5}, "percent_of_heat_by_branch": {"1": 14, "2": 22, "3": 20, "4": 11, "5": 17, "6": 7, "7 to 12": 8}, "modes_that_carry_the_most_heat": [{"branch": 3, "at": "q = (1/21, 0, 0)", "equivalent_wavevectors": 6, "frequency_cm-1": 27, "speed_km_per_s": 5.1, "lifetime_ps": 30, "percent_of_heat": 4.1}, {"branch": 2, "at": "q = (1/21, 0, 0)", "equivalent_wavevectors": 6, "frequency_cm-1": 16, "speed_km_per_s": 3.0, "lifetime_ps": 48, "percent_of_heat": 2.4}, {"branch": 1, "at": "q = (1/21, 0, 1/3)", "equivalent_wavevectors": 6, "frequency_cm-1": 19, "speed_km_per_s": 2.6, "lifetime_ps": 47, "percent_of_heat": 1.7}, {"branch": 2, "at": "q = (0, 1/21, 1/3)", "equivalent_wavevectors": 6, "frequency_cm-1": 24, "speed_km_per_s": 3.0, "lifetime_ps": 26, "percent_of_heat": 1.2}, {"branch": 2, "at": "q = (1/21, 0, 1/3)", "equivalent_wavevectors": 6, "frequency_cm-1": 24, "speed_km_per_s": 3.0, "lifetime_ps": 26, "percent_of_heat": 1.2}, {"branch": 3, "at": "q = (0, 1/21, 1/3)", "equivalent_wavevectors": 6, "frequency_cm-1": 33, "speed_km_per_s": 4.2, "lifetime_ps": 11, "percent_of_heat": 1.0}, {"branch": 3, "at": "q = (1/21, 1/21, 1/3)", "equivalent_wavevectors": 12, "frequency_cm-1": 49, "speed_km_per_s": 4.4, "lifetime_ps": 6.0, "percent_of_heat": 0.9}, {"branch": 1, "at": "q = (1/21, 0, 0)", "equivalent_wavevectors": 6, "frequency_cm-1": 11, "speed_km_per_s": 2.1, "lifetime_ps": 34, "percent_of_heat": 0.8}], "heat_capacity_weighted_anharmonic_linewidth_percent_of_frequency": 4.8, "cubic_forces_at_classical_thermal_displacements_percent_of_harmonic": 25, "four_phonon_percent_of_heat_carrying_phonons_scattering": 22, "tunnelling_percent_of_conductivity": 7}, "ground_state": {"method": "r²SCAN", "program": "dft", "energy_above_hull_meV_per_atom": 0, "magnetic_order": "antiferromagnetic"}, "notes_on_the_results": {"notes": ["The forces are those of the antiferromagnetic state that was calculated, at 0 K. Its spins then have less symmetry than the crystal, so the fit averages the force constants over their domains, and misses the harmonic forces by 1.3%. Heat that the spins carry is left out, and so is their scattering of phonons. That scattering would lower the lattice's part, above all where the spins are disordered. In our test at 300 K, MnF₂, MnO and MnTe, and NiO and Fe₂O₃ with a U, came out at 0.7 to 1.4 times their measured conductivities, but Cr₂O₃ at 3.4 times.", "The conductivity would be 38% higher without four-phonon scattering, and 4% lower in the relaxation-time approximation.", "Our own correction for the longest sound waves, which phono3py's mesh samples poorly, gives 6% of the conductivity.", "The grains' walls are taken to scatter every phonon. The conductivity in grains includes 0.23 W/(m K) of tunnelling, which was calculated again with the walls' scattering added to the modes' widths. The values by axis within one grain include tunnelling.", "Tunnelling isn't calculated again for the mean values without four-phonon scattering and with one isotope of each element, but is held at 0.23 W/(m K).", "By the fitted force constants, the lowest optical mode at Γ is 68 cm⁻¹, moving the atoms mostly perpendicular to c, with 68% of its kinetic energy on Rb and 30% on Gd; and the lowest mode of the waves that double the cell, at q = (0, 0, 3/2), is 39 cm⁻¹, moving the atoms mostly perpendicular to c, with 89% of its kinetic energy on Gd and 11% on O. Under 40 cm⁻¹ the fit can be off by tens of cm⁻¹, and can hide a weak instability. A mode can be low because its atoms are heavy, so these shares needn't show which atom is held most loosely.", "At 600 K its phonons are strongly damped. Heat then also shifts their frequencies, which is left out, and can change the value by a third or more.", "A separate calculation of its harmonic spectrum, by frozen waves, found no imaginary mode at its own wavevectors."]}, "run_times": {"this_property": ["Drawing of randomly displaced supercells: 1 s on 4 vCPUs (AMD EPYC).", "r²SCAN single point, 52 runs (spin-polarised): from 11 s (32 atoms, 2×2×2 k-mesh) to 25 s (40 atoms, 10 k-points) on 16 vCPUs (AMD EPYC), summing to 14 min.", "r²SCAN single point, 30 runs (spin-polarised): from 20 s (24 atoms, 2×2×2 k-mesh) to 37 s (40 atoms, 4 k-points) on 4 vCPUs (AMD EPYC), summing to 13 min.", "PBEsol single point, 2 runs (8 atoms, spin-polarised): 7 s (80 k-points) and 13 s (270 k-points) on 4 vCPUs (AMD EPYC).", "PBEsol relaxation (8 atoms, 80 k-points, spin-polarised, 6 steps): 12 s on 4 vCPUs (AMD EPYC).", "PBEsol single point with band energies (8 atoms, 270 k-points, bands at 143 k-points, spin-polarised): 12 s on 16 vCPUs (AMD EPYC).", "PBEsol single point with band energies (8 atoms, 270 k-points, bands at 34 k-points, spin-polarised): 16 s on 4 vCPUs (AMD EPYC).", "PBEsol DFPT permittivity and Born charges with their ground state (8 atoms, 80 k-points, further k-points of its own for the field's response, spin-polarised): 17 s on 16 vCPUs (AMD EPYC).", "phono3py and FourPhonon, phonon Boltzmann transport with three-phonon scattering and randomly sampled four-phonon processes, after a fit of force constants to given forces (4 atoms, 3,969 three-phonon q-points): 3.5 min on 16 vCPUs (AMD EPYC).", "Together these used 5.8 vCPU-hours."]}}